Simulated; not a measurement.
{"formula": "K3GeTe3", "space_group": "C2/c", "property": "spin–orbit splittings at the band edges", "method": {"name": "r²SCAN with spin–orbit coupling", "program": "dft", "known_error": "In our tests on 11 semiconductors with no atom heavier than tellurium, r²SCAN's split-off energies were typically 5% under the measured ones (in Carrier and Wei, arXiv:cond-mat/0403409), while its gaps are usually too narrow, and its spin splittings have had only one test against measurement (Sakano et al., arXiv:1205.3005)."}, "notes": ["The bands, and so the gap, were made self-consistent with spin–orbit coupling, with no atom moved.", "The crystal has an inversion, which with time reversal keeps every level twofold, so no band's spins are split.", "Coordinates of k are in the reciprocal axes of the conventional cell.", "The remaining notes are on the crystal's structure and ground state.", "The gap in r²SCAN+rVV10 is typically 20 to 30% too narrow, by our tests."], "values": {"r²SCAN_gap_without_the_coupling_eV": 1.5, "r²SCAN_gap_with_the_coupling_eV": 1.43, "valence_top_at": "zone-boundary point k = (1, 0, 0)", "conduction_bottom_at": "near k = (1.04, 0, −0.35)", "valence_spin_splitting_meV": 0, "valence_spin_splitting_coefficient_α_eV_Å": 0, "conduction_spin_splitting_meV": 0, "conduction_spin_splitting_coefficient_α_eV_Å": 0}, "structure": {"cell": {"a": 15.949, "b": 13.439, "c": 9.633, "beta": 95.6}, "sites": [["K", "4e", 0, 0.0929, 0.25], ["K", "4e", 0, 0.3987, 0.25], ["K", "8f", 0.0895, 0.293, 0.6338], ["K", "8f", 0.2284, 0.0167, 0.7121], ["Ge", "8f", 0.1786, 0.2556, 0.042], ["Te", "8f", 0.0847, 0.1153, 0.9324], ["Te", "8f", 0.1116, 0.426, 0.9682], ["Te", "8f", 0.1895, 0.2389, 0.3124]], "relaxed_in": "r²SCAN+rVV10", "starting_structure": "a measured one from the Crystallography Open Database"}, "ground_state": {"method": "r²SCAN+rVV10", "program": "dft", "energy_above_hull_meV_per_atom": 0, "magnetic_order": "none"}, "notes_on_the_results": {"notes": ["Without the coupling, the valence edge at the zone-boundary point k = (1, 0, 0) has three levels within 200 meV. With it, the second pair of levels there lies 141 meV lower than the first, and the third 236 meV lower. The closest fit to one threefold level has a split-off energy of 108 meV. That doesn't count as a value, since without the coupling another level lies only 122 meV beyond them, and may be among those pairs.", "Without the coupling, the conduction edge isn't a threefold level that lies clear of the other bands, so it gets no split-off energy."]}, "run_times": {"this_property": ["r²SCAN single point, 2 runs (28 atoms): 31 s (12 k-points) and 44 s (48 k-points) on 4 vCPUs.", "r²SCAN single point with band energies, 2 runs (28 atoms, 12 k-points): 66 s (bands at 47 k-points) and 1.7 min (bands at 49 k-points) on 4 vCPUs (AMD EPYC).", "r²SCAN+SOC single point with band energies (28 atoms, 12 k-points, with a search for the band edges over many further k-points): 97 s on 16 vCPUs (Intel Xeon).", "Together these used 42 vCPU-minutes."]}}